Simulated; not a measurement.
{"what": "Modifying a surface, as before an etch: added H, on bare Ir(100)", "coverage": "8 H atoms in the cell, which is 6.8 per nm², or 1/2 for each (1×1) cell of the unreconstructed face", "series": "The coverage changes, through 1, 4, 8, 12, 16, 24 and 32 in the cell.", "method": "Plane-wave PAW DFT in our DFT code, with a smooth cutoff centred on 570 eV, a Γ-centred 3×3 mesh, a dipole correction, and Gaussian smearing of 0.2 eV, extrapolated to zero. Slabs and gases were relaxed in r²SCAN+rVV10. RPBE and rev-vdW-DF2 are single points on the r²SCAN+rVV10 structures and lattice, and of those only rev-vdW-DF2 has dispersion. The cell keeps the untreated lattice, so a modified layer can be strained. Energies have no zero-point, thermal or spin–orbit terms, and none is a barrier. Each slab's energy had a search for lower electronic states, spin-polarised ones included. Each gas is the lowest of a few shapes, in each functional's own lowest spin, which needn't be the measured ground state.", "starting_surface": "Ir₈₀, over 117.6 Å². The slab was cut from the bulk crystal, with 5 atomic layers. The lowest 2 are held at the bulk's places. It lacks any reconstruction that needs a larger cell or another number of atoms, which the real clean face can have.", "search": "Basin hopping with short anneals, on the learned potentials PET-MAD-XS and PET-MAD-S (1.6), which have no spin, tried 18,248 structures, with the added atoms on the surface, in its bonds and beneath it. The lowest structures with other added elements were also tried here, first on a learned potential. The structure shown was missed by this coverage's own search, and made from the lowest with another element in the added one's place. The surface's own atoms could move, but none was added or lost. A structure didn't count if a molecule had come off (but for a hydride that hydrogen bonds hold), if two like added atoms had bonded, if one lay among the held atoms, or if it stood over 6 Å above the starting top. DFT calculated 17 of them and relaxed 13, with PET-MAD-S choosing the optimiser's steps. DFT ranked them without spin, apart from the few that had a search for lower states. The lowest in this cell needn't be the real surface's form, nor one that it can reach.", "known_errors": "This kind's check against measurements passed for structures, and missed for energies and levels. In r²SCAN+rVV10, 25 bond lengths of adatoms on metals, Si and Ge were off by a mean 1.3% (0.03 Å), and the commonest site was right in all 30 layers, though for I on Ni(100) the lowest structure was a rebuilt one, and not the measured overlayer. It overbound H, O, Cl and I on metals by a mean 12% of the bond to the free atom (0.41 eV in 14 cases, against a mark of 8%), and by 28% in the four with a halogen. On those 14, rev-vdW-DF2 erred by 12% and RPBE by 5%. They take the lowest calculated coverage, which can be below the measured one. In r²SCAN+rVV10, eight changes of a work function, ionisation energy or electron affinity were off by a mean 38% (0.51 eV, against a mark of 25%), and 11 of 12 measured signs were right. The largest error was 87% (2.6 eV), for O on diamond, where the search found a rebuilt layer that the real surface needn't have. Against nine measured enthalpies of reactions among main-group gases, the bare electronic energies were off by a mean 2% (0.16 eV) in r²SCAN+rVV10, 8% in RPBE, 5% in rev-vdW-DF2 and 2% in HSE06. Against four of tungsten's fluorides, which also lack spin–orbit coupling, r²SCAN+rVV10 overbound by a mean 7% (0.9 eV). Removal energies haven't been checked against measurements, and aren't etch rates. They can jump by several eV between coverages, with how well the hole heals. Of about 1,600 whose remaining atoms another calculation also reached, a fifth were over 10% lower with the rest in its lowest known form. RPBE's removal energies can be far below the others'. In one test each on Si, TiN and HfO₂, relaxing the slabs in RPBE at its own volume raised them by 1, 5 and 19% (up to 0.65 eV), which closed under a fifth of that difference. A second search, twice as hard and from another seed, ended over 0.05 eV a cell above or below the first in 3 of 78 plain overlayers, and in 33 of 76 rebuilt layers. Those 33 differed by a median 3% of the mean reaction energy (0.04 eV), and four by over 10%. On the same structures and one k-point, VASP differed from our DFT code by a mean 0.7% in both 173 reaction energies (0.01 eV) and 100 removal energies (0.03 eV).", "lowest_structure_in_r²SCAN+rVV10": "The added atoms lie on the surface, and break none of its back bonds.", "reaction_energies_eV (negative is downhill)": [{"reaction": "1/2 H₂(g) → H(surface)", "mean_from_the_starting_surface": {"r²SCAN+rVV10": -0.82, "RPBE": -0.53, "rev-vdW-DF2": -0.67}, "methods_on_its_sign": "they agree", "mean_from_4_to_8_in_the_cell": {"r²SCAN+rVV10": -0.82, "RPBE": -0.53, "rev-vdW-DF2": -0.67}}, {"reaction": "H(g) → H(surface)", "mean_from_the_starting_surface": {"r²SCAN+rVV10": -3.15, "RPBE": -2.82, "rev-vdW-DF2": -3.09}, "methods_on_its_sign": "they agree"}], "taking_off_an_atom": {"about": "The energy to take one atom of the surface into the gas, alone or with ligands from within 5 Å. PET-MAD-S ranked up to 12 unlike atoms that have enough within that reach, mostly with only their own and the nearest others, and DFT relaxed what the easiest of those left behind. That had no further search, so each value is an upper bound on its reaction's energy in this cell. A lone atom was taken from a modified site. Bonds and moves are net changes, since a like atom can drop into the hole. Only these products were tried.", "from_this_surface": [{"leaves_as": "Ir(g)", "its_unpaired_electrons_in_r²SCAN+rVV10": 3, "energy_eV": {"r²SCAN+rVV10": 8.5, "RPBE": 7.25, "rev-vdW-DF2": 8.61}, "methods_on_the_sign": "they agree", "bonds_cut": {"Ir–Ir": 8, "Ir–H": 1}, "atoms_tried": 1, "largest_move_of_the_rest_Å": 1.8}], "from_the_starting_surface": [{"leaves_as": "Ir(g)", "its_unpaired_electrons_in_r²SCAN+rVV10": 3, "energy_eV": {"r²SCAN+rVV10": 8.32, "RPBE": 7.08, "rev-vdW-DF2": 8.44}, "methods_on_the_sign": "they agree", "bonds_cut": {"Ir–Ir": 8}, "atoms_tried": 1, "largest_move_of_the_rest_Å": 0.06}]}, "the_modified_layer": {"about": "All in r²SCAN+rVV10, as means over each group. For the surface's own atoms, two numbers are the values before and after the modification. Bonds are judged by distance. A back bond joins two of the starting surface's atoms, other than H and terminal groups, and counts as broken once it's 25% longer or another atom has gone into it. ICOHP (more negative for a stronger covalent bond, and not a bond energy) and the bond order ICOBI come from our DFT code's own, still provisional projection, and compare only between bonds of the same elements. Bader's charges are left out where their basins are in doubt. Löwdin's depend on the projection, and show only trends.", "added_atoms": [{"atoms": "8 H, bonded to 2 Ir", "height_over_those_Å": 1.16, "Bader_charge_e": -0.15, "Löwdin_charge_e": -0.15, "H–Ir": {"length_Å": 1.787, "ICOHP_eV": -2.25, "ICOBI": 0.33}}], "lowest_and_highest_added_atom_over_the_starting_top_Å": [1.18, 1.18], "mean_distance_to_the_nearest_like_added_atom_Å": {"H": 2.71}, "the_surface's_atoms": [{"atoms": "16 Ir, bonded to 1 H of the added atoms", "rise_Å": 0.02, "Bader_charge_e": [-0.06, 0.03], "change_of_Löwdin_charge_e": 0.08, "back_bonds_an_atom": {"before": 8.0, "kept": 8.0}, "kept_back_bonds": {"to": "Ir", "length_Å": [2.673, 2.68], "ICOHP_eV": [-1.62, -1.53], "ICOBI": [0.297, 0.272]}}], "broken_back_bonds_in_the_cell": 0}, "levels_eV": {"work_function_before_and_after": {"r²SCAN+rVV10": [5.73, 5.75], "RPBE": [5.4, 5.43], "rev-vdW-DF2": [5.8, 5.79]}, "its_change": {"r²SCAN+rVV10": 0.01, "RPBE": 0.03, "rev-vdW-DF2": -0.02}}, "other_structures": {"others_that_r²SCAN+rVV10_relaxed_to_within_0.01_to_0.2_eV_a_cell": 2, "some_with_other_sites_or_bonds (which needn't be the next lowest)": [{"r²SCAN+rVV10_energy_above_this_one_eV_a_cell": 0.92, "added_atoms": "8 H bonded to 2 Ir. Broken bonds of the surface's own: 8. New ones: 8."}]}, "structure": {"about": "Relaxed in r²SCAN+rVV10, in Cartesian Å, and without its 32 deepest atoms.", "cell": [[10.844, 0.0, 0.0], [0.0, 10.844, 0.0], [0.0, 0.0, 27.0]], "added": ["H 1.36 5.42 10.76", "H 4.07 5.42 10.76", "H 9.49 5.42 10.76", "H 9.49 10.84 10.76", "H 6.78 10.84 10.76", "H 4.07 10.84 10.76", "H 6.78 5.42 10.76", "H 1.36 10.84 10.76"], "others": ["Ir 1.36 6.78 9.61", "Ir 9.49 9.48 9.61", "Ir 9.49 4.06 9.61", "Ir 4.07 9.48 9.61", "Ir 6.78 6.78 9.61", "Ir 6.78 9.48 9.61", "Ir 6.78 1.36 9.61", "Ir 6.78 4.06 9.61", "Ir 1.36 9.48 9.61", "Ir 1.36 1.36 9.61", "Ir 4.07 6.78 9.61", "Ir 4.07 4.06 9.61", "Ir 9.49 6.78 9.61", "Ir 9.49 1.36 9.61", "Ir 4.07 1.36 9.61", "Ir 1.36 4.06 9.61", "Ir 5.42 8.13 7.79", "Ir 8.13 8.13 7.79", "Ir 10.84 8.13 7.79", "Ir 2.71 8.13 7.79", "Ir 5.42 2.71 7.79", "Ir 8.13 2.71 7.79", "Ir 10.84 2.71 7.79", "Ir 2.71 2.71 7.79", "Ir 5.42 5.42 7.77", "Ir 5.42 0.00 7.77", "Ir 8.13 5.42 7.77", "Ir 8.13 0.00 7.77", "Ir 10.84 5.42 7.77", "Ir 10.84 0.00 7.77", "Ir 2.71 5.42 7.77", "Ir 2.71 0.00 7.77", "Ir 4.07 4.07 5.83", "Ir 4.07 6.78 5.83", "Ir 4.07 9.49 5.83", "Ir 4.07 1.36 5.83", "Ir 6.78 4.07 5.83", "Ir 6.78 6.78 5.83", "Ir 6.78 9.49 5.83", "Ir 6.78 1.36 5.83", "Ir 9.49 4.07 5.83", "Ir 9.49 6.78 5.83", "Ir 9.49 9.49 5.83", "Ir 9.49 1.36 5.83", "Ir 1.36 4.07 5.83", "Ir 1.36 6.78 5.83", "Ir 1.36 9.49 5.83", "Ir 1.36 1.36 5.83"]}, "run_times": ["r²SCAN+rVV10 relaxation of the starting surface in our DFT code, with other functionals' single points (80 atoms): 6,289 s on 16 vCPUs (Intel Xeon).", "r²SCAN+rVV10 relaxations of a gas in our DFT code, with other functionals' single points, 3 runs (1 to 2 atoms): 29 to 1,211 s each on 8 vCPUs (AMD EPYC).", "relaxations with the treatment undone, on the learned potential PET-MAD-S (1.6): 18 s on 32 vCPUs (AMD EPYC 9755).", "r²SCAN+rVV10 relaxations of the surfaces that products leave behind, in our DFT code, with other functionals' single points, 2 runs (79 to 87 atoms): 1,375 to 1,782 s each on 32 vCPUs (AMD EPYC, Intel Xeon).", "basin hopping on the learned potentials PET-MAD-XS and PET-MAD-S (1.6), 2 runs (88 atoms): 1,411 to 1,515 s each on 16 vCPUs (AMD EPYC).", "r²SCAN+rVV10 relaxations of a coverage's candidates in our DFT code, with other functionals' single points, 2 runs (88 atoms): 1,279 to 4,518 s each on 32 vCPUs (AMD EPYC, Intel Xeon).", "relaxations with a learned potential, and not DFT (88 atoms): 1 s on one shared H100."]}